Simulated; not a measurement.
{"formula": "Ba3ScAs3", "space_group": "P2_1/c", "property": "band gap", "method": {"name": "HSE06, without phonons or spin–orbit coupling, but for the values that name the coupling", "program": "dft", "known_error": "In our tests on 150 semiconductors to which it gave 1 to 4 eV, HSE06 missed the measured gap by 0.3 eV on average, and was up to about 1 eV too narrow in ionic ones."}, "notes": ["HSE06's band edges were sought on its k-mesh, at points where the ground state's bands lie at or near their edges, and where its own levels pointed to a narrower gap. So a place that symmetry doesn't fix is usually taken from those bands, and is only rough.", "Coordinates of k are in the reciprocal axes of the conventional cell."], "values": {"band_gap_eV": 1.94, "gap_type": "indirect", "valence_top_at": "near k = (0.47, 0.44, 0.13)", "conduction_bottom_at": "near k = (0.19, 0.44, −0.01)", "least_direct_gap_eV": 1.97, "least_direct_gap_at": "near k = (0.21, 0.44, 0.04)", "band_gap_with_spin_orbit_eV": 1.92}, "structure": {"cell": {"a": 9.289, "b": 8.107, "c": 13.012, "beta": 97}, "sites": [["Ba", "4e", 0.085, 0.1635, 0.1283], ["Ba", "4e", 0.312, 0.7312, 0.7869], ["Ba", "4e", 0.399, 0.2321, 0.9206], ["Sc", "4e", 0.1688, 0.5851, 0.0478], ["As", "4e", 0.08, 0.0628, 0.3701], ["As", "4e", 0.2566, 0.6159, 0.5127], ["As", "4e", 0.3755, 0.0763, 0.6591]], "relaxed_in": "r²SCAN+rVV10", "starting_structure": "a calculated one from the Alexandria database"}, "ground_state": {"method": "r²SCAN+rVV10", "program": "dft", "energy_above_hull_meV_per_atom": 0, "band_gap_eV": 1.55, "magnetic_order": "none"}, "notes_on_the_results": {"notes": ["At their nearest, the two edges' k-points lie 0.21 Å⁻¹ apart.", "The gap with spin–orbit coupling is HSE06's, less the 0.02 eV that the coupling takes from the gap in r²SCAN on this structure."]}, "run_times": {"this_property": ["HSE06 single point with band energies (28 atoms, 8 k-points, bands at 7 k-points): 49 s on 32 vCPUs (AMD EPYC).", "r²SCAN single point (28 atoms, 12 k-points): 22 s on 4 vCPUs (AMD EPYC).", "r²SCAN single point (28 atoms, 48 k-points): 18 s on 16 vCPUs (AMD EPYC).", "r²SCAN single point with band energies, 4 runs (28 atoms, 12 k-points): from 27 s (bands at 43 k-points) to 70 s (bands at 75 k-points) on 16 vCPUs (AMD EPYC), summing to 3.1 min.", "r²SCAN+SOC single point with band energies (28 atoms, 12 k-points, with a search for the band edges over many further k-points): 1.8 min on 16 vCPUs (AMD EPYC).", "Together these used 1.8 vCPU-hours.", "Of these, the runs added for a study of the band edges with spin–orbit coupling (methods run: r²SCAN, r²SCAN+SOC) used 85 vCPU-minutes.", "A calculation may also rest on runs that weren't added for it."]}}